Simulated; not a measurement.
{"formula": "WMnB", "space_group": "C2/m", "property": "electric field gradients and quadrupole couplings", "method": {"name": "r²SCAN", "program": "dft", "known_error": "In our tests on 74 crystals, none a known magnet or with a U, 83 quadrupole couplings lay typically 10% from the measured ones, but small ones can be far off, and in four salts with nearly degenerate d orbitals Fe's Mössbauer splittings were mostly 1.6 to 3 times too large."}, "notes": ["The gradients are for atoms at rest. Vzz is the tensor's principal value of largest size. A coupling is the size of eQVzz/h, for the isotope's tabulated quadrupole moment Q (Stone, IAEA, INDC(NDS)-0833, 2021).", "Spin–orbit coupling is left out, which can move the gradients at and beside W. In our tests it moved some heavy elements' by next to nothing, and Bi's in Bi₂Se₃ by over half.", "We haven't compared a gradient at W with measurement, so the known error doesn't cover it.", "The gradients are those of the magnetic state, whose order, uneven filling of the orbitals or slight distortion can give a site a gradient or an asymmetry that the structure's symmetry forbids. Where it makes a site's atoms differ, the largest is given. An NQR line leaves out the hyperfine field of that order, which would split it.", "The remaining notes are on the crystal's structure and ground state.", "r²SCAN can give a metal moments that are too large, or that the real one lacks, and can choose the wrong order."], "caution": "Some of these results are doubtful; see the notes after them.", "values": {"sites": {"W": {"Vzz_1e21_V_per_m2": 10.5, "asymmetry": 0.27}, "Mn": {"Vzz_1e21_V_per_m2": -1.26, "asymmetry": 0.09, "isotope": "55Mn", "quadrupole_coupling_size_MHz": 10.0, "highest_NQR_line_MHz": 3.01}, "B": {"Vzz_1e21_V_per_m2": -0.32, "asymmetry": 0.56, "Vzz_axis": "at 79° to its shortest bond (to B)", "isotope": "11B", "quadrupole_coupling_size_MHz": 0.317, "highest_NQR_line_MHz": 0.166}}}, "structure": {"cell": {"a": 10.077, "b": 3.077, "c": 4.355, "beta": 98.69}, "sites": [["W", "4i", 0.1434, 0, 0.3446], ["Mn", "4i", 0.4204, 0, 0.2017], ["B", "4i", 0.2322, 0, 0.8816]], "relaxed_in": "r²SCAN", "starting_structure": "a calculated one from the Alexandria database"}, "ground_state": {"method": "r²SCAN", "program": "dft", "energy_above_hull_meV_per_atom": 124, "magnetic_order": "antiferromagnetic"}, "notes_on_the_results": {"notes": ["By Löwdin's projections, B's p orbital along the axis of Vzz holds 1.00 electrons, and the two across it 0.90 each on average. These counts move charge from anions to cations, so they compare only between sites with like neighbours, and to about 0.03 electron. In our tests an imbalance of under 0.2 electron followed the gradient poorly.", "At W and Mn, a coarser mesh of k-points may change the gradient by up to a quarter, or by 0.04 × 10²¹ V/m² where it is small.", "The remaining notes are on the crystal's structure and ground state.", "Another structure of this formula, one built by analogy with a form of WFeB, in space group Pnma, lies 120 meV per atom below the crystal."]}, "run_times": {"this_property": ["r²SCAN single point with electric field gradients, 2 runs (12 atoms, spin-polarised): 56 s (735 k-points) and 78 s (1,620 k-points) on 16 vCPUs (Intel Xeon).", "r²SCAN single point (12 atoms, 735 k-points, spin-polarised): 40 s on 16 vCPUs (Intel Xeon).", "Together these used 46 vCPU-minutes."]}}